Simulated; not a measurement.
{"what": "The passage of one Au atom through monolayer 1H-WS₂ with a vacancy of one W and three of its S neighbours (cut from the upper face).", "series": ["Metals through monolayer 1H-WS₂ with a vacancy of one W and three of its S neighbours (cut from the upper face) (the metal changes)", "Au through openings in monolayer 1H-WS₂ (the opening changes)"], "method": "Plane-wave PAW DFT in our DFT code, with a smooth cutoff about 420 eV, Gaussian smearing of 0.01 eV, a dipole correction and a search for lower electronic states at each minimum and top. Structures, and every value that names no other method, are from r²SCAN+rVV10 on Γ alone, at its own lattice constant. The values of HSE06+rVV10, rev-vdW-DF2, RPBE are single points at those structures, and not their own minima or saddles. HSE06's rVV10 has our DFT code's own fitted damping. RPBE has no dispersion. Each value under energies includes the change that r²SCAN+rVV10 gave on a Γ-centred 3×3 k-mesh. The periodic cell is neutral, with one guest, and the sheet free-standing, with no substrate, metal film or field. Energies are static, with no zero-point or thermal terms, and with collinear spin and no spin–orbit coupling.", "search": "The learned potential PET-MAD-S 1.6 proposed the structures: it dropped the atom on up to ten spots of each face (or of one, where they're alike) and put it at 16 random places in the sheet, all within 2.4 Å of the defect's middle, and relaxed 7 ways through, of which 1 had its minima relaxed in DFT. The minima and tops given here were then relaxed in r²SCAN+rVV10, with every atom free and the cell fixed, the tops by a climbing elastic band. The atom was also dropped into the widest channel, and straight over the potential's best landing, in r²SCAN+rVV10 itself. The path is the lowest over all those hops, which may be joined through copies by symmetry. Hops that looked far lower than the highest weren't climbed. No path was tried on which the atom stays behind in place of one of the sheet's, so a lower route may exist.", "lab_check": "The barriers are unchecked, as we found no measured one for a metal's passage through a known opening. Against related measurements, mostly on supported sheets or bulk crystals, r²SCAN+rVV10 missed two of our marks. Taking a top under the free atom's energy plus 0.3 eV as passable, it gave 4 of 5 reported outcomes (3 of them inferred with DFT's help), but not the only one that was blocked, Au at bilayer silica. For K on graphene it gave a binding 46% (0.46 eV) stronger, and a height just over 7% lower, than those on graphite, against marks of 25% and 7%. It met our marks on 6 bond lengths in graphene's holes (1.2% off on average; 4 are EXAFS fits of N-doped carbon powders) and on adatoms' sites and magnetism (5 of 6 right, but not Co's site).", "known_errors": "The search can miss a lower path or minimum. A second one, with other random starts and twice the effort, moved 5 of 58 random cases' barriers by over 0.1 eV: one down by 0.4 eV (53%), and four up by 8 to 14%. Another learned potential led DFT to a barrier over 0.1 eV lower in 2 of 27 (by 4 to 5%), and to such a deeper minimum in 1 of 28 (by 7% of its binding). Cells about twice as large moved 10 barriers by 0.05 eV on average (1.5% of their mean, but 45% of the smallest), and their binding energies by up to 7%, though the cases that depend most on the k-mesh weren't among them. In 4 cases VASP, on the same structures, differed by up to 0.02 eV in the barrier (at most 8%) and up to 0.13 eV in the binding energy (29% of that one).", "definitions": "A minimum counts if the guest has pulled none of the sheet's atoms from its place and lies within 3.2 Å of the defect's axis, or else only where no other was found. A landing is the lowest such one that an atom dropped from that side relaxed into, which can lie within the sheet, or at which the proposed paths stopped at over 2.1 Å from the middle on that side, if the way from there has the same top. A barrier is the path's top over that landing, so it leaves out the energy to get away again afterwards. The binding energy is the free atom's and the empty sheet's, less that of the deepest minimum that counts, which needn't lie on the path. A height is over the sheet's middle plane, as that lies about the atom. The solid metal is fcc Au.", "empty_sheet": {"cell": "W26S51", "unstrained_lattice_constant_A": 3.17, "faces_are_alike": false, "widest_straight_channel_radius_to_the_nuclei_A": 1.7, "cell_moment_muB": {"r²SCAN+rVV10": 0.0, "HSE06+rVV10": 0.0, "rev-vdW-DF2": 0.0, "RPBE": 0.0}, "highest_filled_and_lowest_empty_level_from_the_upper_vacuum_eV": {"r²SCAN+rVV10": [-5.67, -4.69], "HSE06+rVV10": [-5.92, -4.55]}, "about": "This is the lowest form that was found from starts near the plain cut. One whose atoms have hopped to other sites could be lower.", "largest_move_as_the_opening_relaxed_A": 2.45, "rebuilt": "Its lowest form that was found, which is used here, has moved one S from a height of -1.6 to 0.8 Å."}, "free_atom_moment_muB": {"r²SCAN+rVV10": 1.0, "HSE06+rVV10": 1.0, "rev-vdW-DF2": 1.0, "RPBE": 1.0}, "outcome": "On the way from below the atom meets a trap, out of which it has to climb about 0.5 eV in r²SCAN+rVV10, more than the barrier from that side. In r²SCAN+rVV10 the opening holds the atom 2.4 eV more tightly than the perfect sheet does, so getting away costs more than passing.", "energies": {"barrier_from_above_eV": {"r²SCAN+rVV10": 0.39, "HSE06+rVV10": 0.39, "rev-vdW-DF2": 0.41, "RPBE": 0.42}, "barrier_from_below_eV": {"r²SCAN+rVV10": 0.31, "HSE06+rVV10": 0.28, "rev-vdW-DF2": 0.32, "RPBE": 0.32}, "binding_energy_eV": {"r²SCAN+rVV10": 3.4, "HSE06+rVV10": 3.32, "rev-vdW-DF2": 3.08, "RPBE": 2.14}, "top_over_the_free_atom_eV": {"r²SCAN+rVV10": -2.83, "HSE06+rVV10": -2.68, "rev-vdW-DF2": -2.52, "RPBE": -1.55}, "top_over_the_deepest_minimum_eV": {"r²SCAN+rVV10": 0.56, "HSE06+rVV10": 0.64, "rev-vdW-DF2": 0.57, "RPBE": 0.59}, "deepest_minimum_over_the_solid_metal_eV": {"r²SCAN+rVV10": 0.42}, "top_over_the_solid_metal_eV": {"r²SCAN+rVV10": 0.98}, "deepest_minimum_over_an_adatom_on_the_perfect_sheet_eV": {"r²SCAN+rVV10": -2.43, "HSE06+rVV10": -2.59, "rev-vdW-DF2": -2.26, "RPBE": -1.89}, "top_over_an_adatom_on_the_perfect_sheet_eV": {"r²SCAN+rVV10": -1.87, "HSE06+rVV10": -1.95, "rev-vdW-DF2": -1.7, "RPBE": -1.29}}, "agreement": {"barrier_from_above": "The 4 functionals span 0.03 eV (8% of r²SCAN+rVV10's value), and agree on the sign.", "binding_energy": "The 4 functionals span 1.26 eV (37% of r²SCAN+rVV10's value), and agree on the sign.", "top_over_the_free_atom": "The 4 functionals span 1.28 eV (45% of r²SCAN+rVV10's value), and agree on the sign."}, "rates": {"about": "log₁₀ of the passages a second of an atom at the upper landing, by Arrhenius's law with an assumed, and not calculated, attempt frequency of 10¹³ per second. It leaves out getting away on the far side, and the atom's leaving by easier ways.", "at_100_C": {"r²SCAN+rVV10": 7.7, "HSE06+rVV10": 7.7, "rev-vdW-DF2": 7.5, "RPBE": 7.3, "spread_in_decades": 0.4}, "at_400_C": {"r²SCAN+rVV10": 10.1, "HSE06+rVV10": 10.1, "rev-vdW-DF2": 9.9, "RPBE": 9.9, "spread_in_decades": 0.2}}, "landing_from_above": {"height_A": 1.49, "nearest_neighbours_A": {"S": [2.51], "W": [2.66, 2.7]}, "guest_hirshfeld_moment_muB": 0.01, "guest_bader_charge_e": -0.18, "largest_move_of_a_sheet_atom_A": 0.43, "cell_moment_muB": {"r²SCAN+rVV10": 1.0, "HSE06+rVV10": 1.0, "rev-vdW-DF2": 1.0, "RPBE": 1.0}, "highest_filled_and_lowest_empty_level_from_the_upper_vacuum_eV": {"r²SCAN+rVV10": [-5.42, -5.08], "HSE06+rVV10": [-5.69, -4.96]}}, "landing_from_below": {"height_A": -2.0, "nearest_neighbours_A": {"S": [2.64, 2.64], "W": [2.69, 2.69]}, "guest_hirshfeld_moment_muB": 0.01, "guest_bader_charge_e": -0.14, "largest_move_of_a_sheet_atom_A": 0.52, "cell_moment_muB": {"r²SCAN+rVV10": 1.0, "HSE06+rVV10": 1.0, "rev-vdW-DF2": 1.0, "RPBE": 1.0}, "highest_filled_and_lowest_empty_level_from_the_upper_vacuum_eV": {"r²SCAN+rVV10": [-5.52, -5.24], "HSE06+rVV10": [-5.79, -5.14]}}, "deepest_minimum": {"height_A": -0.25, "nearest_neighbours_A": {"S": [2.34, 2.35, 2.44], "W": [2.86, 2.91, 3.12]}, "guest_hirshfeld_moment_muB": 0.02, "guest_bader_charge_e": -0.11, "largest_move_of_a_sheet_atom_A": 0.82, "cell_moment_muB": {"r²SCAN+rVV10": 1.0, "HSE06+rVV10": 1.0, "rev-vdW-DF2": 1.0, "RPBE": 1.0}, "highest_filled_and_lowest_empty_level_from_the_upper_vacuum_eV": {"r²SCAN+rVV10": [-5.61, -5.29], "HSE06+rVV10": [-5.87, -5.22]}}, "top_of_the_path": {"height_A": -1.29, "nearest_neighbours_A": {"S": [2.46, 2.46], "W": [2.68, 2.68]}, "guest_hirshfeld_moment_muB": 0.04, "guest_bader_charge_e": -0.17, "largest_move_of_a_sheet_atom_A": 0.76, "cell_moment_muB": {"r²SCAN+rVV10": 1.0, "HSE06+rVV10": 1.0, "rev-vdW-DF2": 1.0, "RPBE": 1.0}, "highest_filled_and_lowest_empty_level_from_the_upper_vacuum_eV": {"r²SCAN+rVV10": [-5.58, -5.27], "HSE06+rVV10": [-5.84, -5.15]}, "energy_of_bending_the_sheet_alone_eV": 1.21}, "path": {"about": "From above to below, in r²SCAN+rVV10, without the finer mesh. Energies count from the landing from above, and the images' include the smearing's entropy.", "steps": [{"minimum_eV": 0.0, "height_A": 1.49, "nearest_neighbours_A": {"S": [2.51], "W": [2.66, 2.7]}}, {"hop": "climbed", "top_eV": 0.35, "images_height_A": [1.49, 1.14, 0.66, 0.12, -0.25], "images_eV": [0.0, 0.16, 0.35, 0.08, -0.15], "images_cell_moment_muB": [1.0, 1.0, 1.0, 1.0, 1.0]}, {"minimum_eV": -0.15, "height_A": -0.25, "nearest_neighbours_A": {"S": [2.34, 2.35, 2.44], "W": [2.86, 2.91, 3.12]}}, {"hop": "climbed", "top_eV": 0.37, "images_height_A": [-0.25, -0.57, -1.29, -1.71, -1.99], "images_eV": [-0.15, -0.07, 0.37, 0.21, 0.08], "images_cell_moment_muB": [1.0, 1.0, 1.0, 1.0, 1.0]}, {"minimum_eV": 0.08, "height_A": -2.0, "nearest_neighbours_A": {"S": [2.64, 2.64], "W": [2.69, 2.69]}}], "crosses_this_far_from_the_axis_A": 0.5}, "structures": {"about": "Cartesian positions in Å, from r²SCAN+rVV10, of the guest and of 24 of the sheet's atoms about its way.", "cell": [[14.265, 8.236, 0.0], [-14.265, 8.236, 0.0], [0.0, 0.0, 17.0]], "empty": ["W 4.72 -2.72 0.00", "W 3.17 0.02 -0.01", "S 4.71 -0.87 1.56", "S 4.72 -0.92 -1.58", "S -2.96 1.71 1.44", "S -3.17 1.83 -1.69", "S 1.16 -0.67 0.84", "W -1.57 2.78 -0.19", "S 0.06 1.61 -1.25", "W 1.62 2.80 -0.10", "S 3.09 1.85 1.53", "S 3.17 1.78 -1.62", "S 1.56 4.56 1.51", "S 1.63 4.58 -1.64", "W -1.62 -2.80 -0.10", "S -0.05 -3.60 1.53", "S 0.05 -3.64 -1.62", "W 1.57 -2.75 -0.01", "S 3.10 -3.64 1.56", "S 3.16 -3.63 -1.58", "S -3.17 -3.63 1.51", "S -3.15 -3.70 -1.64", "W -3.19 -0.04 -0.19", "S -1.36 -0.86 -1.25"], "landing_from_above": ["Au -1.20 -0.60 1.49", "W 4.74 -2.73 0.00", "W 3.17 0.00 0.04", "S 4.73 -0.88 1.58", "S 4.71 -0.92 -1.56", "S -3.03 1.78 1.46", "S -3.16 1.83 -1.67", "S 1.27 -0.77 1.12", "W -1.55 2.78 -0.15", "S 0.05 1.47 -1.10", "W 1.60 2.77 -0.06", "S 3.09 1.85 1.56", "S 3.14 1.76 -1.59", "S 1.55 4.57 1.53", "S 1.62 4.55 -1.62", "W -1.61 -2.74 -0.11", "S -0.04 -3.61 1.51", "S 0.07 -3.59 -1.60", "W 1.64 -2.75 0.02", "S 3.15 -3.68 1.57", "S 3.18 -3.62 -1.59", "S -3.16 -3.62 1.50", "S -3.17 -3.69 -1.63", "W -3.20 -0.01 -0.16", "S -1.58 -0.96 -1.61"], "landing_from_below": ["Au 1.21 -0.70 -1.75", "W 4.73 -2.73 -0.02", "W 3.15 0.01 -0.03", "S 4.71 -0.89 1.54", "S 4.73 -0.92 -1.58", "S -2.96 1.71 1.41", "S -3.17 1.83 -1.71", "S 1.38 -0.80 1.30", "W -1.55 2.77 -0.22", "S 0.10 1.67 -1.36", "W 1.60 2.84 -0.12", "S 3.07 1.85 1.51", "S 3.18 1.82 -1.61", "S 1.55 4.58 1.52", "S 1.64 4.63 -1.65", "W -1.66 -2.81 -0.12", "S -0.07 -3.58 1.51", "S 0.02 -3.66 -1.61", "W 1.56 -2.73 -0.03", "S 3.12 -3.64 1.54", "S 3.16 -3.64 -1.58", "S -3.19 -3.63 1.52", "S -3.19 -3.73 -1.65", "W -3.18 -0.04 -0.22", "S -1.39 -0.92 -1.36"], "deepest_minimum": ["Au 0.04 -0.33 -0.20", "W 4.74 -2.73 0.05", "W 3.14 -0.06 0.06", "S 4.73 -0.88 1.60", "S 4.69 -0.95 -1.54", "S -3.02 1.72 1.44", "S -3.18 1.84 -1.69", "S 1.47 -0.83 1.59", "W -1.56 2.73 -0.16", "S 0.06 1.71 -1.52", "W 1.57 2.78 -0.12", "S 3.05 1.85 1.52", "S 3.15 1.71 -1.59", "S 1.55 4.55 1.50", "S 1.62 4.59 -1.65", "W -1.65 -2.71 -0.17", "S -0.09 -3.57 1.50", "S 0.09 -3.60 -1.58", "W 1.64 -2.69 0.07", "S 3.14 -3.66 1.61", "S 3.17 -3.58 -1.53", "S -3.15 -3.58 1.46", "S -3.18 -3.70 -1.68", "W -3.14 -0.03 -0.20", "S -1.58 -0.96 -1.78"], "top_of_the_path": ["Au 0.81 -0.47 -1.10", "W 4.74 -2.74 0.04", "W 3.19 -0.02 0.04", "S 4.76 -0.90 1.61", "S 4.72 -0.94 -1.54", "S -2.91 1.68 1.38", "S -3.17 1.83 -1.72", "S 1.51 -0.87 1.49", "W -1.53 2.80 -0.24", "S 0.06 1.81 -1.64", "W 1.54 2.83 -0.18", "S 3.01 1.87 1.50", "S 3.17 1.76 -1.58", "S 1.52 4.55 1.48", "S 1.63 4.64 -1.67", "W -1.69 -2.75 -0.18", "S -0.12 -3.55 1.50", "S 0.06 -3.63 -1.58", "W 1.62 -2.75 0.04", "S 3.16 -3.67 1.61", "S 3.18 -3.62 -1.54", "S -3.18 -3.59 1.48", "S -3.20 -3.73 -1.67", "W -3.19 -0.07 -0.24", "S -1.54 -0.95 -1.64"]}, "run_times": ["relaxation with r²SCAN+rVV10 in our DFT code (3 atoms): 5 s on 8 vCPUs (AMD EPYC).", "starting structures, relaxed by the learned potential PET-MAD-S 1.6 (77 atoms): 60 s on 4 vCPUs (AMD EPYC).", "r²SCAN+rVV10 relaxations in our DFT code, with searches for lower electronic states, 34 runs (77 to 78 atoms): 67 to 745 s each on 16 vCPUs (AMD EPYC, Intel Xeon).", "a search for resting places and paths, by the learned potential PET-MAD-S 1.6 (78 atoms): 700 s on 8 vCPUs (Intel Xeon).", "r²SCAN+rVV10 climbing elastic band in our DFT code, with a search for lower electronic states at its top, 2 runs (78 atoms): 677 to 957 s each on 16 vCPUs (AMD EPYC, Intel Xeon).", "single points in our DFT code, with searches for lower electronic states, by r²SCAN+rVV10, rev-vdW-DF2, RPBE, 6 runs (1 to 78 atoms): 47 to 1,243 s each on 16 vCPUs (AMD EPYC, Intel Xeon).", "HSE06+rVV10 single point in our DFT code, started from r²SCAN+rVV10's, with searches for lower electronic states, 4 runs (1 to 78 atoms): 10 to 52 s each on one H200.", "HSE06+rVV10 single point in our DFT code, started from r²SCAN+rVV10's, with searches for lower electronic states, 2 runs (78 atoms): 67 to 76 s each on one H100.", "single points in our DFT code, with searches for lower electronic states, by r²SCAN+rVV10 (77 atoms): 462 s on 16 vCPUs (Intel Xeon).", "r²SCAN+rVV10 relaxation of the solid metal in our DFT code (1 atoms): 17 s on 8 vCPUs (AMD EPYC)."]}